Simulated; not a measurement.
{"formula": "NaBrO3", "space_group": "P2_13", "property": "the elastic constants, and the bulk, shear and Young's moduli", "method": {"name": "small strains, starting from the crystal as relaxed in vdW-DF-cx", "program": "VASP 6.6.1", "run_in": "vdW-DF-cx", "as_run": ["VASP strained the relaxed crystal, in vdW-DF-cx."], "in_general": "The cell is strained slightly along each independent direction, its atoms are relaxed, and the elastic constants are read from the stresses, in the ground state's own method and magnetic order. The moduli are Hill's means for a dense polycrystal at 0 K. They say how a perfect crystal gives at first, and nothing of when it yields or breaks. Our DFT code, VASP or ABINIT gives the forces and stresses, and our own scripts fit the constants to them. Outside our DFT code they also relax the atoms, and they correct VASP's stress for its cutoff."}, "notes": ["VASP strained the relaxed crystal, in vdW-DF-cx."], "values": {"bulk_modulus_in_GPa": 28, "shear_modulus_in_GPa": 18, "Young's_modulus_in_GPa": 44}, "structure": {"cell": {"a": 6.722}, "sites": [["Na", "4a", 0.0768, 0.0768, 0.0768], ["Br", "4a", 0.404, 0.404, 0.404], ["O", "12b", 0.0082, 0.2159, 0.4019]], "relaxed_in": "vdW-DF-cx", "starting_structure": "a measured one from the Crystallography Open Database"}, "notes_on_the_results": {"notes": ["Elastic constants in GPa (atoms relaxed under strains of about 1%): C₁₁ = 56.6, C₁₂ = 13.7, C₄₄ = 15.8.", "A polycrystal, by Hill's mean: bulk modulus 28.0 GPa, shear modulus 17.8 GPa, Young's modulus 44.1 GPa, Poisson's ratio 0.24."]}, "run_times": {"this_calculation": ["The learned potential PET-OMat, finite-difference Hessian to precondition DFT's relaxation, 3 runs (20 atoms): 12 s each on 4 vCPUs (AMD EPYC), summing to 36 s.", "VASP, vdW-DF-cx relaxation in a fixed cell for the elastic constants, 3 runs (20 atoms, 54 k-points): from 77 s (2 steps) to 4.5 min (4 steps) on 32 vCPUs, summing to 10 min.", "Together these used 5.5 vCPU-hours."]}}